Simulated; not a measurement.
{"formula": "Ti6Sn2O", "space_group": "P-3m1", "property": "relaxed structure and formation energy", "method": {"name": "r²SCAN", "program": "dft", "known_error": "On alloys and other crystals with few anions or none in our tests, it missed measured formation enthalpies by 0.05 eV per atom and volumes by 1.5% on average. Its competing phases and elements may have used one too. Put on one zero, their energies agreed within 0.13 meV per atom in nine of ten, but about one magnetic run in fifty ended in another state."}, "notes": ["A learned potential took the relaxation's first steps, and DFT finished it. No distortion of lower symmetry was looked for, except any that an order of spins or orbitals brings, so the crystal may be unstable against one.", "The values with spin–orbit coupling rest on a further run, with no atom moved and the spins started along c. All the others leave it out.", "The hull is built from a list of measured and predicted phases of these elements, in the same method. Most of those were relaxed by a learned potential and then loosely by DFT, which in a few left the potential's cell as it was.", "In our tests the cohesive energies of 22 transition metals missed by 0.4 eV per atom on average, and a compound carries its elements' errors in proportion.", "The states at the Fermi level are averaged over about 0.1 eV.", "The formation energy is relative to ω-Ti (lower in r²SCAN than its usual form), grey Sn and O₂ molecules.", "Our list of phases has no other structure of this formula, so none was compared."], "caution": "Some of these results are doubtful; see the notes after them.", "values": {"formation_energy_eV_per_atom": -0.943, "energy_above_hull_meV_per_atom": 0, "cohesive_energy_eV_per_atom": 5.11, "band_gap_eV": 0.0, "states_at_fermi_level_per_eV_per_atom": 0.75, "unenhanced_sommerfeld_coefficient_mJ_per_K2_per_mol_of_atoms": 1.76, "density_g_per_cm3": 6.2, "volume_Å3_per_atom": 16.08, "magnetic_order": "antiferromagnetic", "kind_of_order_is_decided_in_this_method": false, "net_moment_μB_per_formula_unit": 0.0, "formation_energy_with_spin_orbit_eV_per_atom": -0.943, "band_gap_with_spin_orbit_eV": 0.0, "states_at_fermi_level_with_spin_orbit_per_eV_per_atom": 0.75, "dimensions_of_bonding": 3, "is_polar": false, "nearest_neighbours_Å": {"Ti–O": 2.1, "Ti–Sn": 2.93}, "neighbours": {"Ti": "1 O at 2.10 Å, 8 Ti at 2.83 to 3.01 Å and 4 Sn (1 at 2.93, 2 at 2.96 and 1 at 2.97 Å)", "Sn": "12 Ti (3 at 2.93, 6 at 2.96 and 3 at 2.97 Å) [anticuboctahedron]", "O": "6 Ti at 2.10 Å [OTi₆ octahedron]"}, "lowest_mixture_of_other_formulas": [{"formula": "Ti2Sn", "space_group": "P6_3/mmc", "share_of_atoms": 0.667, "formation_energy_eV_per_atom": -0.382, "structure_is_from": "the Materials Project"}, {"formula": "Ti2O", "space_group": "Pnnm", "share_of_atoms": 0.333, "formation_energy_eV_per_atom": -1.986, "structure_is_by_analogy": true}], "energy_above_that_mixture_meV_per_atom": -26}, "structure": {"cell": {"a": 5.91, "c": 4.783}, "sites": [["Ti", "6i", 0.1644, 0.8356, 0.2615], ["Sn", "2d", "1/3", "2/3", 0.7562], ["O", "1a", 0, 0, 0]], "relaxed_in": "r²SCAN", "before_relaxation": {"source": "a guess, made by putting other elements into another crystal's structure, and relaxing or resizing it with learned potentials", "space_group": "P-3m1", "cell": {"a": 5.933, "c": 4.755}, "sites": [["Ti", "6i", 0.1643, 0.8357, 0.2609], ["Sn", "2d", "1/3", "2/3", 0.7544], ["O", "1a", 0, 0, 0]]}}, "notes_on_the_results": {"notes": ["The relaxed crystal is itself among the listed phases, one built by analogy with a form of Ti₆Pb₂O.", "The magnetic order is undecided, since the lowest states are too close to rank with confidence. Only some starts reach its moments, and DFT often gives such a metal moments that the real one lacks, so this one's may not be real."]}, "run_times": {"relaxation_and_ground_state": ["The learned potential PET-MAD, first guess at the structure, which DFT may not use (9 atoms): 14 s on 4 vCPUs (AMD EPYC).", "r²SCAN single point, 9 runs (9 atoms): from 7 s (80 k-points, spin-polarised) to 36 s (252 k-points, spin-polarised, light settings) on 4 vCPUs (AMD EPYC), summing to 2.5 min.", "r²SCAN single point, 9 runs (spin-polarised): from 8 s (18 atoms, 144 k-points, light settings) to 31 s (9 atoms, 252 k-points, light settings) on 16 vCPUs (AMD EPYC), summing to 2.8 min.", "r²SCAN relaxation, 3 runs (spin-polarised, 5 steps): from 11 s (9 atoms, 384 k-points) to 23 s (18 atoms, 196 k-points) on 16 vCPUs (AMD EPYC), summing to 51 s.", "r²SCAN single point with band energies (18 atoms, 450 k-points, bands at 125 k-points, spin-polarised): 45 s on 16 vCPUs (AMD EPYC).", "r²SCAN single point with density of states (18 atoms, 75 k-points, 600-point k-mesh for the density of states, spin-polarised): 21 s on 16 vCPUs (AMD EPYC).", "r²SCAN+SOC single point with density of states (18 atoms, 75 k-points, 600-point k-mesh for the density of states): 3.4 min on 16 vCPUs (AMD EPYC).", "Together these used 2.4 vCPU-hours."]}}